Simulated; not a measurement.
{"formula": "YbAl2S4", "space_group": "Cccm", "property": "relaxed structure and formation energy", "method": {"name": "r²SCAN", "program": "our DFT code", "known_error": "On compounds other than oxides and halides in our tests, it missed measured formation enthalpies by 0.06 eV per atom and volumes by 1.6% on average. Its competing phases and elements may have used any of our builds. Put on one zero, their energies agreed within 0.13 meV per atom in nine of ten, but about one magnetic run in fifty ended in another state."}, "notes": ["A learned potential took the relaxation's first steps, and DFT finished it. No distortion of lower symmetry was looked for, except any that an order of spins or orbitals brings, so the crystal may be unstable against one.", "The values with spin–orbit coupling rest on a further run, with no atom moved. All the others leave it out. In our tests on six compounds, our DFT code and VASP differed by 0.01 eV per atom on average in the coupling's effect on the formation energy.", "The hull is built from a list of measured and predicted phases of these elements, in the same method. Most of those were relaxed by a learned potential and then loosely by DFT, which in a few left the potential's cell as it was.", "A label such as S1 counts that element's sites, in the structure's order.", "The formation energy is relative to fcc Yb, fcc Al and orthorhombic S₈.", "Our list of phases has no other structure of this formula, so none was compared.", "r²SCAN binds trivalent Yb too weakly, by about 0.6 eV for each Yb atom beyond its usual error, and divalent YbCl₂ by 0.4, in our tests against measurement.", "With spin–orbit coupling a gap in r²SCAN is usually too narrow, so it needn't be nearer the real one than the gap without."], "values": {"formation_energy_eV_per_atom": -1.59, "energy_above_hull_meV_per_atom": 1, "cohesive_energy_eV_per_atom": 4.59, "band_gap_eV": 1.06, "gap_is_direct": false, "least_direct_gap_eV": 1.07, "density_g_per_cm3": 3.9, "volume_Å3_per_atom": 21.61, "magnetic_order": "none", "formation_energy_with_spin_orbit_eV_per_atom": -1.574, "band_gap_with_spin_orbit_eV": 0.57, "least_direct_gap_with_spin_orbit_eV": 0.58, "dimensions_of_bonding": 3, "is_polar": false, "nearest_neighbours_Å": {"Al–S": 2.24, "Yb–S": 2.99}, "neighbours": {"Yb": "8 S (4 at 2.99 and 4 at 3.04 Å)", "Al": "4 S (1 at 2.24, 2 at 2.26 and 1 at 2.29 Å) [AlS₄ tetrahedron, angles 97 to 121°]", "S1": "2 Al at 2.26 Å (82° apart) and 2 Yb at 3.04 Å", "S2": "2 Al at 2.24 and 2.29 Å (83° apart) and 2 Yb at 2.99 Å"}, "shortest_distances_of_other_pairs_Å": {"Al–Al": 2.97, "Yb–Al": 3.66}, "lowest_mixture_of_other_formulas": [{"formula": "Al2S3", "space_group": "I4_1/amd", "share_of_atoms": 0.714, "formation_energy_eV_per_atom": -1.244, "structure_is_from": "the Materials Project"}, {"formula": "YbS", "space_group": "Fm-3m", "share_of_atoms": 0.286, "formation_energy_eV_per_atom": -2.462, "structure_is_from": "the Materials Project"}], "energy_above_that_mixture_meV_per_atom": 1}, "structure": {"cell": {"a": 5.947, "b": 10.077, "c": 10.096}, "sites": [["Yb", "4a", 0, 0, 0.25], ["Al", "8l", 0.0013, 0.2633, 0], ["S", "8k", 0.25, 0.25, 0.1689], ["S", "8l", 0.2298, 0.918, 0]], "relaxed_in": "r²SCAN", "before_relaxation": {"source": "a guess, made by putting other elements into another crystal's structure, and relaxing or resizing it with learned potentials", "space_group": "Cccm", "cell": {"a": 5.902, "b": 10.089, "c": 10.093}, "sites": [["Yb", "4a", 0, 0, 0.25], ["Al", "8l", 0.0015, 0.2632, 0], ["S", "8k", 0.25, 0.25, 0.1695], ["S", "8l", 0.2303, 0.9182, 0]]}}, "notes_on_the_results": {"notes": ["Through its 8 S, Yb shares edges with 2 Yb and 4 Al, and corners with 4 Yb and 8 Al. Through its 4 S, Al shares edges with 2 Yb and 2 Al, and corners with 4 Yb.", "The relaxed crystal is itself among the listed phases, one built by analogy with a form of EuAl₂S₄.", "No moments survive from a start with parallel spins.", "The band gap is indirect, from a point near k = (0.21, 1, 0) to Γ. The least direct gap lies at Γ. r²SCAN puts ytterbium's filled 4f states too high, so the real gap may be much wider than r²SCAN's. Here k is in the reciprocal axes of the conventional cell."]}, "run_times": {"relaxation_and_ground_state": ["The learned potential PET-MAD, first guess at the structure, which DFT may not use (14 atoms): 11 s on 4 vCPUs (AMD EPYC).", "Our DFT code, r²SCAN single point, 3 runs (14 atoms): from 14 s (32 k-points, spin-polarised) to 17 s (144 k-points) on 4 vCPUs (Intel Xeon), summing to 45 s.", "Our DFT code, r²SCAN relaxation (14 atoms, 32 k-points, 6 steps): 24 s on 4 vCPUs (Intel Xeon).", "Our DFT code, r²SCAN single point with band energies (14 atoms, 32 k-points, bands at 57 k-points): 9 s on 16 vCPUs (Intel Xeon).", "Our DFT code, r²SCAN single point with band energies (14 atoms, 32 k-points, bands at 11 k-points): 17 s on 4 vCPUs (Intel Xeon).", "Our DFT code, r²SCAN+SOC single point with band energies, 2 runs (14 atoms, 24 k-points): 15 s (bands at 11 k-points) and 19 s (with a search for the band edges over many further k-points) on 16 vCPUs (Intel Xeon).", "Together these used 18 vCPU-minutes."]}}